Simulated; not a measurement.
{"material": "amorphous SiO₂/largely crystalline HfO₂ with an oxide layer of 75% In and 25% Ge", "family": "dipole layers between amorphous silica and largely crystalline hafnia", "design": {"dopant": "Ge", "codopant": "In", "share": 75}, "added_cations_1e14_per_cm2": {"Ge": 1.81, "In": 5.44}, "method": "Learned potentials made this structure. NEP89 quenched the two films, and PET-MAD relaxed them, and then, with every mass set to 25 u, melted the middle of the stack at 5000 K, held it at 3200 K for 4.5 ps, cooled it to 1400 K in 9 ps and then to 100 K, and relaxed it. r²SCAN at 500 eV (PAW, Γ point, dipole correction) then relaxed it for up to 12 steps, towards 0.12 eV/Å. Atoms tagged 0 stayed where the potentials put them, and those tagged 2 moved as one body. The undoped stacks' and crystalline oxides' values were calculated beforehand in the DFT code, with the same PAW files. A threshold shift is the vacuum step of a blank, which is the same stack with a layer of HfO₂, less this stack's.", "check_against_measurements": "This method missed its check: for six elements, differences between mean shifts were 0.32 V off, where 0.25 was allowed and predicting no change gives 0.44. That supports a large change's direction, and not its size. The other quantities are unchecked. No measured shift was compared for Ge. No measured shift was compared for In.", "limits": "There is no silicon channel, gate metal or fixed charge, and the layer was put at the interface by hand. The potentials have no explicit long-range electrostatics. PET-MAD's energies favour large dipoles more than r²SCAN's do, so it probably exaggerates differences between layers. The slab's free faces can set its gap. The melt's height is fixed by an assumed volume for each oxide, which the added thickness mostly repeats.", "note": "This is one small glass. Its step scatters from glass to glass by 0.6 to 1.2 V, depending on the layer, so only the mean of many is a prediction. A state's shares are as the DFT code divides it among the atoms, and another division would give other shares.", "zero_of_the_shifts": "The blank only adds HfO₂ to HfO₂, which should shift nothing, yet its vacuum step lies 0.26 ± 0.05 V from that of the stack with no layer, for an unknown cause. So the zero of these shifts is unsure by about that much, and those from the blank were mostly more negative than the measured ones. This layer's mean shift is negative from the blank and positive from the stack with no layer, so the calculation doesn't show which way it moves a threshold.", "threshold_shift_of_all_cells_V": {"mean": -0.143, "standard_error": 0.076, "cells": 127, "mean_from_the_stack_with_no_layer": 0.118}, "r2SCAN": {"vacuum_step_hafnia_less_silica_eV": -0.749, "slab_gap_eV": 2.418, "highest_filled_state_shares": {"Si": 0.0, "O": 0.95, "Hf": 0.05, "In": 0.0, "Ge": 0.0}, "lowest_empty_state_shares": {"Si": 0.03, "O": 0.54, "Hf": 0.04, "In": 0.37, "Ge": 0.01}, "threshold_shift_V": -1.653, "largest_force_left_eV_per_angstrom": 0.112, "dopants": {"Ge": {"effective_coordination_number": 3.92, "oxygen_bond_angstrom": 1.753, "share_of_its_oxygens_on_Si": 0.25, "share_of_its_oxygens_on_Hf": 0.62}, "In": {"effective_coordination_number": 4.78, "oxygen_bond_angstrom": 2.119, "share_of_its_oxygens_on_Si": 0.29, "share_of_its_oxygens_on_Hf": 0.79}}, "Si_O_Si_bridges": 43, "oxygens_on_one_Si": 10, "O_O_bonds": 0}, "structure_from_the_learned_potentials": {"cell_angstrom": [10.5, 10.5, 29.0], "elements": "Si O O O O O Si Si Si O O Si O O O O Si O Si O O Si Si O O O Si O O Si O O Si Si O Si O Si O O Si Si Si O O O O O Si O O O O O O O O O Si O O O Si O Si O Si O O O Si O Hf Hf Hf O O O O O O O O O O O O Hf Hf Hf O O Hf Hf Hf O Hf Hf O Hf Hf O O O O O Hf O O O Hf Hf O Hf O O O Hf O Hf O O O O O O O O Hf O O O O O O Hf Hf Hf O Hf O O O O O O In In O In In O O O O O In O Ge In Ge O O O O", "tags": "111000101110100101011000000101000111100011001001010100101011011010010101222211222112211111121122212121211122111121112212211112222212212122211122111111111111111111111", "positions_angstrom": [[9.629, 6.096, 10.947], [9.155, 5.105, 9.764], [4.511, 9.901, 10.073], [1.648, 9.165, 5.618], [3.771, 7.743, 5.24], [7.476, 1.032, 5.88], [3.277, 2.05, 12.153], [8.667, 5.42, 8.294], [7.104, 5.151, 11.781], [1.798, 1.62, 11.601], [6.611, 3.908, 10.801], [5.131, 8.196, 6.027], [0.222, 10.32, 12.926], [7.151, 5.95, 8.174], [3.136, 3.356, 7.183], [6.644, 6.598, 11.129], [9.757, 3.975, 6.271], [8.724, 5.367, 12.125], [4.71, 3.02, 7.155], [3.998, 0.564, 12.445], [1.998, 4.479, 9.296], [0.182, 9.459, 6.234], [2.316, 7.725, 5.936], [6.136, 0.165, 7.903], [9.752, 8.157, 5.896], [8.655, 4.036, 7.46], [6.038, 0.501, 6.343], [2.13, 9.552, 11.293], [9.465, 2.635, 5.466], [2.236, 5.722, 10.36], [4.958, 1.707, 6.217], [1.26, 6.576, 5.517], [10.224, 6.617, 6.081], [3.725, 9.754, 11.486], [8.869, 2.049, 17.478], [5.635, 2.705, 10.233], [1.041, 0.336, 15.429], [5.891, 5.716, 7.185], [1.317, 1.88, 8.484], [0.708, 3.971, 6.988], [6.019, 10.341, 9.494], [5.778, 5.126, 14.684], [0.189, 0.71, 8.643], [9.818, 6.382, 7.653], [7.406, 8.781, 12.492], [0.458, 9.828, 7.809], [9.933, 0.17, 5.518], [6.365, 1.226, 10.317], [9.016, 1.282, 6.234], [3.081, 2.939, 13.436], [6.062, 6.858, 6.011], [0.023, 0.33, 10.224], [9.345, 1.273, 7.855], [4.539, 5.926, 8.076], [3.108, 7.069, 9.826], [2.402, 7.455, 7.546], [9.024, 7.602, 10.754], [9.585, 5.311, 5.343], [0.979, 0.216, 11.537], [3.084, 5.395, 11.681], [4.741, 8.423, 7.597], [4.327, 8.6, 12.503], [10.316, 10.111, 14.509], [5.104, 2.772, 8.699], [7.474, 8.039, 11.072], [5.697, 9.625, 5.52], [1.774, 3.389, 8.054], [0.74, 6.192, 10.923], [5.662, 4.224, 6.585], [4.256, 2.727, 11.079], [3.788, 7.325, 8.353], [6.957, 9.073, 9.905], [4.46, 4.488, 23.32], [7.96, 9.74, 23.339], [6.21, 1.823, 22.224], [7.96, 0.708, 21.946], [2.339, 8.249, 15.299], [9.681, 7.254, 19.924], [6.212, 8.446, 23.708], [4.461, 3.235, 21.736], [7.964, 8.489, 21.753], [2.672, 9.627, 19.097], [4.801, 5.118, 18.815], [6.208, 5.635, 23.753], [6.207, 0.389, 23.76], [7.974, 10.133, 18.319], [6.146, 2.271, 20.119], [2.946, 4.359, 14.842], [4.359, 8.71, 19.713], [1.036, 6.779, 15.757], [1.676, 5.851, 14.07], [4.46, 0.707, 21.938], [9.248, 4.044, 16.763], [0.98, 3.11, 19.555], [4.46, 9.742, 23.336], [0.96, 0.709, 21.939], [0.96, 4.489, 23.326], [6.976, 2.296, 18.348], [4.463, 8.487, 21.752], [6.076, 9.533, 17.253], [7.959, 4.487, 23.324], [7.521, 4.214, 18.012], [2.71, 0.392, 23.756], [4.35, 5.923, 14.403], [6.268, 7.453, 20.026], [2.696, 7.299, 20.123], [2.712, 7.078, 22.233], [9.707, 3.196, 23.699], [9.882, 1.907, 20.061], [2.743, 1.983, 20.098], [4.262, 3.224, 19.638], [0.907, 8.462, 19.554], [9.713, 8.448, 23.709], [8.131, 8.516, 19.661], [7.462, 7.768, 17.694], [6.193, 1.172, 14.131], [7.961, 5.963, 21.94], [9.71, 1.826, 22.228], [5.576, 10.096, 19.102], [9.712, 7.079, 22.234], [2.712, 5.636, 23.754], [8.934, 0.423, 14.784], [10.482, 4.255, 18.287], [7.932, 3.211, 15.259], [2.526, 4.396, 19.549], [2.712, 3.196, 23.691], [0.956, 3.236, 21.742], [9.711, 0.391, 23.76], [2.71, 1.825, 22.222], [7.96, 3.236, 21.739], [5.024, 2.542, 17.864], [9.71, 5.636, 23.754], [0.962, 5.96, 21.94], [9.612, 6.018, 16.029], [0.961, 8.486, 21.752], [9.822, 0.562, 18.535], [0.96, 9.742, 23.335], [6.211, 7.078, 22.232], [6.209, 3.194, 23.693], [2.537, 9.289, 17.002], [2.31, 5.329, 16.494], [6.665, 1.017, 16.607], [4.462, 5.961, 21.935], [2.71, 8.448, 23.706], [5.0, 3.82, 15.286], [0.242, 3.239, 15.537], [2.968, 6.01, 18.39], [5.972, 9.677, 13.577], [1.055, 1.7, 17.926], [3.168, 6.936, 13.029], [4.729, 1.799, 15.886], [1.558, 7.446, 17.732], [4.235, 10.32, 16.39], [6.664, 8.872, 15.35], [2.804, 2.564, 15.997], [6.455, 4.916, 13.239], [8.204, 7.502, 15.622], [4.422, 8.052, 17.736], [7.642, 1.542, 15.142], [6.429, 6.01, 18.098], [1.182, 1.971, 16.199], [9.821, 9.727, 20.05], [6.69, 5.916, 15.762], [10.057, 8.546, 14.962], [0.532, 9.614, 17.772]]}, "structure_after_r2SCAN": {"cell_angstrom": [10.5, 10.5, 29.0], "elements": "Si O O O O O Si Si Si O O Si O O O O Si O Si O O Si Si O O O Si O O Si O O Si Si O Si O Si O O Si Si Si O O O O O Si O O O O O O O O O Si O O O Si O Si O Si O O O Si O Hf Hf Hf O O O O O O O O O O O O Hf Hf Hf O O Hf Hf Hf O Hf Hf O Hf Hf O O O O O Hf O O O Hf Hf O Hf O O O Hf O Hf O O O O O O O O Hf O O O O O O Hf Hf Hf O Hf O O O O O O In In O In In O O O O O In O Ge In Ge O O O O", "tags": "111000101110100101011000000101000111100011001001010100101011011010010101222211222112211111121122212121211122111121112212211112222212212122211122111111111111111111111", "positions_angstrom": [[9.655, 6.075, 10.92], [9.179, 5.069, 9.746], [4.535, 9.844, 10.014], [1.648, 9.165, 5.618], [3.771, 7.743, 5.24], [7.476, 1.032, 5.88], [3.265, 1.951, 12.066], [8.667, 5.42, 8.294], [7.112, 5.147, 11.708], [1.812, 1.508, 11.477], [6.638, 3.874, 10.759], [5.131, 8.196, 6.027], [0.234, 10.172, 12.81], [7.151, 5.95, 8.174], [3.136, 3.356, 7.183], [6.681, 6.573, 11.005], [9.757, 3.975, 6.271], [8.724, 5.375, 12.095], [4.71, 3.02, 7.155], [3.985, 0.476, 12.367], [2.018, 4.464, 9.31], [0.182, 9.459, 6.234], [2.316, 7.725, 5.936], [6.136, 0.165, 7.903], [9.752, 8.157, 5.896], [8.655, 4.036, 7.46], [6.038, 0.501, 6.343], [2.142, 9.452, 11.189], [9.465, 2.635, 5.466], [2.268, 5.715, 10.385], [4.958, 1.707, 6.217], [1.26, 6.576, 5.517], [10.224, 6.617, 6.081], [3.732, 9.662, 11.41], [8.93, 1.899, 17.253], [5.65, 2.678, 10.222], [1.074, 0.207, 15.262], [5.891, 5.716, 7.185], [1.317, 1.88, 8.484], [0.708, 3.971, 6.988], [6.039, 10.317, 9.478], [5.723, 5.065, 14.583], [0.189, 0.71, 8.643], [9.818, 6.382, 7.653], [7.446, 8.716, 12.423], [0.458, 9.828, 7.809], [9.933, 0.17, 5.518], [6.371, 1.197, 10.308], [9.016, 1.282, 6.234], [2.982, 2.807, 13.342], [6.062, 6.858, 6.011], [-0.015, 0.28, 10.191], [9.345, 1.273, 7.855], [4.539, 5.926, 8.076], [3.124, 7.062, 9.822], [2.402, 7.455, 7.546], [9.063, 7.576, 10.675], [9.585, 5.311, 5.343], [0.992, 0.108, 11.45], [3.104, 5.44, 11.723], [4.741, 8.423, 7.597], [4.352, 8.523, 12.418], [10.334, 9.978, 14.387], [5.104, 2.772, 8.699], [7.515, 8.007, 10.992], [5.697, 9.625, 5.52], [1.774, 3.389, 8.054], [0.758, 6.174, 10.917], [5.662, 4.224, 6.585], [4.27, 2.689, 11.064], [3.788, 7.325, 8.353], [6.999, 9.06, 9.845], [4.528, 4.313, 23.115], [8.028, 9.566, 23.133], [6.278, 1.649, 22.018], [8.028, 0.534, 21.74], [2.36, 8.089, 15.049], [9.745, 7.106, 19.692], [6.28, 8.271, 23.502], [4.529, 3.06, 21.53], [8.032, 8.315, 21.548], [2.745, 9.47, 18.882], [4.845, 4.958, 18.61], [6.276, 5.46, 23.547], [6.275, 0.214, 23.554], [8.013, 10.031, 18.167], [6.205, 2.1, 19.924], [2.902, 4.251, 14.709], [4.421, 8.53, 19.513], [0.987, 6.645, 15.635], [1.58, 5.696, 13.978], [4.528, 0.533, 21.733], [9.302, 3.901, 16.597], [1.041, 2.952, 19.374], [4.528, 9.567, 23.13], [1.028, 0.534, 21.734], [1.028, 4.314, 23.12], [7.043, 2.144, 18.169], [4.53, 8.313, 21.546], [6.135, 9.41, 17.078], [8.026, 4.313, 23.118], [7.588, 4.069, 17.851], [2.778, 0.217, 23.551], [4.296, 5.863, 14.373], [6.333, 7.273, 19.819], [2.751, 7.14, 19.914], [2.78, 6.903, 22.027], [9.774, 3.021, 23.493], [9.932, 1.749, 19.857], [2.81, 1.82, 19.882], [4.322, 3.064, 19.446], [0.968, 8.322, 19.354], [9.781, 8.273, 23.503], [8.205, 8.38, 19.471], [7.514, 7.663, 17.515], [6.24, 1.094, 13.956], [8.029, 5.788, 21.735], [9.777, 1.652, 22.022], [5.618, 9.932, 18.928], [9.78, 6.904, 22.028], [2.78, 5.462, 23.548], [8.951, 0.28, 14.644], [10.535, 4.101, 18.108], [7.97, 3.105, 15.078], [2.582, 4.238, 19.385], [2.779, 3.022, 23.486], [1.023, 3.061, 21.536], [9.779, 0.216, 23.555], [2.778, 1.65, 22.016], [8.028, 3.061, 21.533], [5.108, 2.398, 17.674], [9.778, 5.462, 23.548], [1.03, 5.786, 21.734], [9.591, 5.893, 15.898], [1.028, 8.312, 21.546], [9.878, 0.414, 18.334], [1.028, 9.568, 23.129], [6.279, 6.904, 22.026], [6.277, 3.019, 23.487], [2.621, 9.14, 16.812], [2.242, 5.166, 16.368], [6.714, 0.876, 16.42], [4.529, 5.786, 21.729], [2.778, 8.274, 23.5], [4.982, 3.709, 15.092], [0.301, 3.118, 15.35], [3.006, 5.836, 18.206], [5.97, 9.606, 13.456], [1.102, 1.554, 17.742], [3.072, 6.988, 13.13], [4.77, 1.689, 15.703], [1.638, 7.316, 17.532], [4.282, 10.189, 16.181], [6.645, 8.715, 15.182], [2.847, 2.446, 15.876], [6.415, 4.958, 13.138], [8.186, 7.361, 15.434], [4.478, 7.918, 17.519], [7.69, 1.435, 14.978], [6.498, 5.872, 17.959], [1.228, 1.841, 16.021], [9.894, 9.577, 19.852], [6.668, 5.798, 15.671], [10.074, 8.414, 14.843], [0.601, 9.464, 17.573]]}, "run_times": ["melt and quench of 2 cells with the learned potential PET-MAD, 64 runs (165 atoms): 2,403 to 6,592 s each on 4 vCPUs (AMD EPYC, Intel Xeon).", "r²SCAN relaxation, 128 runs (165 atoms): 144 to 1,420 s each on 16 vCPUs (AMD EPYC, Intel Xeon).", "HSE06 single point, 4 runs (165 atoms): 436 to 690 s each on 16 vCPUs (AMD EPYC, Intel Xeon)."]}